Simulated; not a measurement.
{"formula": "RbSrIrCl6", "space_group": "P312", "property": "Mössbauer parameters", "of": {"nucleus": "193Ir"}, "method": {"name": "r²SCAN+rVV10", "program": "dft", "known_error": "These runs use's own PAW data, which differ from the ground state's."}, "notes": ["Spin–orbit coupling is left out, which can move the gradients at and beside Ir. In our tests it moved some heavy elements' by next to nothing, and Bi's in Bi₂Se₃ by over half.", "The remaining notes are on the crystal's structure and ground state.", "In our tests on compounds of Rh, Ir, Pd, Pt or Au with oxygen or a halogen, the gap in r²SCAN+rVV10 was typically 30 to 50% narrower than HSE06's, which may itself be too wide.", "With spin–orbit coupling a gap in r²SCAN+rVV10 is usually too narrow, so it needn't be nearer the real one than the gap without."], "values": {"sites": {"Ir": {"isomer_shift_mm_per_s": -2.1, "quadrupole_splitting_mm_per_s": 0.01, "Vzz_1e21_V_per_m2": 0.049, "asymmetry": 0, "Vzz_axis": "along c"}}}, "structure": {"cell": {"a": 6.862, "c": 6.883}, "sites": [["Rb", "1a", 0, 0, 0], ["Sr", "1d", "1/3", "2/3", 0.5], ["Ir", "1f", "2/3", "1/3", 0.5], ["Cl", "6l", 0.3905, 0.0562, 0.7049]], "relaxed_in": "r²SCAN+rVV10", "starting_structure": "a calculated one from the Alexandria database"}, "ground_state": {"method": "r²SCAN+rVV10", "program": "dft", "energy_above_hull_meV_per_atom": 84, "magnetic_order": "none"}, "notes_on_the_results": {"notes": ["The parameters are for atoms at rest. Velocities are for the γ ray of 73 keV. The splitting has the sign of eQVzz, for the ground level's tabulated quadrupole moment Q of +751 mb (Stone, IAEA, INDC(NDS)-0833, 2021).", "By Löwdin's projections in the DFT code, Ir's d orbitals hold 7.64 electrons, and dxy + dx²−y² − (dxz + dyz)/2 − dz² is +0.05, with z along the axis of Vzz. These counts move charge from anions to cations, so they compare only between sites with like neighbours, and to about 0.03 electron. A positive imbalance makes Vzz more positive, but uneven p orbitals, which aren't counted, often outweigh it.", "The isomer shift is against Ir metal, from the density at the nucleus by a straight line that is fitted to the measured shifts of 7 sites. So few sites make the known error itself unsure, and five of them are complex ions, which we calculated in salts of our own choice."]}, "run_times": {"this_property": ["r²SCAN+rVV10 single point with electric field gradients (9 atoms, 150 k-points): 27 s on 4 vCPUs (Intel Xeon).", "r²SCAN+rVV10 single point (9 atoms, 150 k-points): 37 s on 4 vCPUs (Intel Xeon).", "Together these used 4.3 vCPU-minutes."]}}